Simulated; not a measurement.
{"formula": "AlVSbO6", "space_group": "P4_2nm", "property": "band gap and magnetic moments under pressure", "method": {"name": "r²SCAN+U (U = 1 eV on V), from cells of slightly less and more volume with the shape and atoms relaxed, at 0 K", "program": "dft", "known_error": "In our tests of r²SCAN on nine mostly stiff crystals without moments, the gap's dE/d ln V was on average 1.0 eV from the measured one and its dE/dP 7 meV per GPa, though a soft crystal's error per GPa can be many times that, and those tests say nothing of a magnet's slopes."}, "notes": ["The slopes leave out spin–orbit coupling, which can change them.", "The remaining notes are on the crystal's structure and ground state.", "r²SCAN+U can choose the wrong magnetic order, or give one to a crystal that really has none.", "A U can give moments to a compound with one d electron that really has none, as it does the metal SrVO₃, and VO₂, whose ions really pair."], "caution": "Some of these results are doubtful; see the notes after them.", "structure": {"cell": {"a": 4.498, "c": 8.955}, "sites": [["Al", "2a", 0, 0, 0], ["V", "2a", 0, 0, 0.3317], ["Sb", "2a", 0, 0, 0.6652], ["O", "4c", 0.1896, 0.1896, 0.1627], ["O", "4c", 0.1985, 0.1985, 0.8369], ["O", "4c", 0.2003, 0.2003, 0.4958]], "relaxed_in": "r²SCAN+U (U = 1 eV on V)", "starting_structure": "a guess, made by putting other elements into another crystal's structure, and relaxing or resizing it with learned potentials"}, "values": {"gap_slope_with_pressure_meV_per_GPa": 2.4, "gap_slope_with_log_volume_eV": -0.56, "least_direct_gap_slope_with_log_volume_eV": -0.36, "log_moment_slope_with_log_volume": 0.53, "hydrostatic_bulk_modulus_GPa": 235}, "ground_state": {"method": "r²SCAN+U", "program": "dft", "energy_above_hull_meV_per_atom": 0, "band_gap_eV": 1.7, "band_gap_with_spin_orbit_eV": 1.69, "magnetic_order": "antiferromagnetic"}, "notes_on_the_results": {"notes": ["With 2% less and more volume (steps of 0.02 in ln V), and the shape and atoms relaxed, in the same magnetic order, the pressure changes by +4.92 and −4.47 GPa, which is a bulk modulus of 235 GPa. Each 1% of volume changes a by 0.38% and c by 0.23%.", "The r²SCAN+U gap changes by +11 meV when squeezed and by −12 meV when stretched, so dE/d ln V is −0.56 eV and dE/dP is 2.4 meV per GPa.", "The least direct gap changes by +7 meV when squeezed and by −8 meV when stretched, so its dE/d ln V is −0.36 eV and its dE/dP is 1.5 meV per GPa.", "The integral of the spin density's size, which is 0.14 μB per atom, changes by −1.03% when squeezed and by +1.10% when stretched, so d ln m/d ln V is 0.53.", "A slope of under 1 eV in the volume is within the method's error, so even its sign is unsure."]}, "run_times": {"this_property": ["r²SCAN+U relaxation in a fixed cell, 5 runs (18 atoms, 216 k-points, spin-polarised): from 22 s (1 step) to 77 s (5 steps) on 16 vCPUs (AMD EPYC), summing to 4.0 min.", "r²SCAN+U single point with band energies, 3 runs (18 atoms, 216 k-points, bands at 44 k-points, spin-polarised): 21 to 37 s each on 16 vCPUs (AMD EPYC), summing to 86 s.", "Together these used 87 vCPU-minutes."]}}